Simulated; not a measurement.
{"formula": "ScHfIn6", "space_group": "P4/mmm", "property": "electric field gradients and quadrupole couplings", "method": {"name": "r²SCAN", "program": "dft", "known_error": "In our tests on 74 crystals, 83 quadrupole couplings of various elements lay typically 10% from the measured ones, and within 25% four times in five, though small ones can be far off."}, "notes": ["The gradients are for atoms at rest. Vzz is the tensor's principal value of largest size. A coupling is the size of eQVzz/h, for the isotope's tabulated quadrupole moment Q (Stone, IAEA, INDC(NDS)-0833, 2021). A site's number counts its element's sites in the structure's order.", "Spin–orbit coupling is left out, which can move the gradients at and beside Hf and In. In our tests it moved some heavy elements' by next to nothing, and Bi's in Bi₂Se₃ by over half."], "caution": "Some of these results are doubtful; see the notes after them.", "structure": {"cell": {"a": 4.48, "c": 8.925}, "sites": [["Sc", "1a", 0, 0, 0], ["Hf", "1b", 0, 0, 0.5], ["In", "1c", 0.5, 0.5, 0], ["In", "1d", 0.5, 0.5, 0.5], ["In", "4i", 0, 0.5, 0.2508]], "relaxed_in": "r²SCAN", "starting_structure": "a calculated one from the Alexandria database"}, "values": {"sites": {"Sc": {"Vzz_1e21_V_per_m2": 0.51, "asymmetry": 0.0, "isotope": "45Sc", "quadrupole_coupling_size_MHz": 2.7, "highest_NQR_line_MHz": 0.579}, "Hf": {"Vzz_1e21_V_per_m2": -3.46, "asymmetry": 0.0, "isotope": "177Hf", "quadrupole_coupling_size_MHz": 282, "highest_NQR_line_MHz": 60.5}, "In1": {"Vzz_1e21_V_per_m2": 10.1, "asymmetry": 0.0, "Vzz_axis": "along c", "isotope": "115In", "quadrupole_coupling_size_MHz": 188, "highest_NQR_line_MHz": 31.4}, "In2": {"Vzz_1e21_V_per_m2": 13.3, "asymmetry": 0.0, "Vzz_axis": "along c", "isotope": "115In", "quadrupole_coupling_size_MHz": 249, "highest_NQR_line_MHz": 41.4}, "In3": {"Vzz_1e21_V_per_m2": 11.7, "asymmetry": 0.02, "Vzz_axis": "at right angles to c", "isotope": "115In", "quadrupole_coupling_size_MHz": 218, "highest_NQR_line_MHz": 36.4}}}, "ground_state": {"method": "r²SCAN", "program": "dft", "energy_above_hull_meV_per_atom": 44, "magnetic_order": "none"}, "notes_on_the_results": {"notes": ["By Löwdin's projections, In1's p orbital along the axis of Vzz holds 0.60 electrons, and the two across it 0.77 each on average; In2's p orbital along the axis of Vzz holds 0.56 electrons, and the two across it 0.76 each on average; In3's p orbital along the axis of Vzz holds 0.58 electrons, and the two across it 0.76 each on average. These counts move charge from anions to cations, so they compare only between sites with like neighbours, and to about 0.03 electron. In our tests an imbalance of under 0.2 electron followed the gradient poorly.", "At Sc and Hf, a coarser mesh of k-points may change the gradient by up to a quarter, or by 0.04 × 10²¹ V/m² where it is small."]}, "run_times": {"this_property": ["r²SCAN single point with electric field gradients (8 atoms, 2,250 k-points): 18 s on 16 vCPUs (AMD EPYC).", "r²SCAN single point with electric field gradients (8 atoms, 980 k-points): 27 s on 4 vCPUs (AMD EPYC).", "r²SCAN single point (8 atoms, 486 k-points): 29 s on 4 vCPUs (AMD EPYC).", "Together these used 8.5 vCPU-minutes."]}}